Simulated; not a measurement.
{"material": "amorphous SiO₂/largely crystalline HfO₂ with an oxide layer of P", "family": "dipole layers between amorphous silica and largely crystalline hafnia", "design": {"dopant": "P", "codopant": null, "share": 50}, "added_cations_1e14_per_cm2": {"P": 7.26}, "method": "Learned potentials made this structure. NEP89 quenched the two films, and PET-MAD relaxed them, and then, with every mass set to 25 u, melted the middle of the stack at 5000 K, held it at 3200 K for 4.5 ps, cooled it to 1400 K in 9 ps and then to 100 K, and relaxed it. r²SCAN at 500 eV (PAW, Γ point, dipole correction) then relaxed it for up to 12 steps, towards 0.12 eV/Å. Atoms tagged 0 stayed where the potentials put them, and those tagged 2 moved as one body. The undoped stacks' and crystalline oxides' values were calculated beforehand in the DFT code, with the same PAW files. A threshold shift is the vacuum step of a blank, which is the same stack with a layer of HfO₂, less this stack's. In trials with P alone, no chain of bonds joined the silica to the hafnia in 3 of 16 cells. The shift of such a cell is that of two separate faces with the oxide between them, and not of a bonded gate stack.", "check_against_measurements": "This method missed its check: for six elements, differences between mean shifts were 0.32 V off, where 0.25 was allowed and predicting no change gives 0.44. That supports a large change's direction, and not its size. The other quantities are unchecked. No measured shift was compared for P.", "limits": "There is no silicon channel, gate metal or fixed charge, and the layer was put at the interface by hand. The potentials have no explicit long-range electrostatics. PET-MAD's energies favour large dipoles more than r²SCAN's do, so it probably exaggerates differences between layers. The slab's free faces can set its gap. The melt's height is fixed by an assumed volume for each oxide, which the added thickness mostly repeats.", "note": "This is one small glass. Its step scatters from glass to glass by 0.6 to 1.2 V, depending on the layer, so only the mean of many is a prediction. A state's shares are as the DFT code divides it among the atoms, and another division would give other shares.", "zero_of_the_shifts": "The blank only adds HfO₂ to HfO₂, which should shift nothing, yet its vacuum step lies 0.26 ± 0.05 V from that of the stack with no layer, for an unknown cause. So the zero of these shifts is unsure by about that much, and those from the blank were mostly more negative than the measured ones.", "threshold_shift_of_all_cells_V": {"mean": -0.386, "standard_error": 0.126, "cells": 123, "mean_from_the_stack_with_no_layer": -0.117}, "r2SCAN": {"vacuum_step_hafnia_less_silica_eV": -2.462, "slab_gap_eV": 3.676, "highest_filled_state_shares": {"O": 0.94, "Si": 0.01, "Hf": 0.01, "P": 0.04}, "lowest_empty_state_shares": {"O": 0.39, "Si": 0.0, "Hf": 0.61, "P": 0.0}, "threshold_shift_V": 1.172, "largest_force_left_eV_per_angstrom": 0.08, "dopants": {"P": {"effective_coordination_number": 3.79, "oxygen_bond_angstrom": 1.537, "share_of_its_oxygens_on_Si": 0.08, "share_of_its_oxygens_on_Hf": 0.48}}, "Si_O_Si_bridges": 47, "oxygens_on_one_Si": 2, "O_O_bonds": 0}, "structure_from_the_learned_potentials": {"cell_angstrom": [10.5, 10.5, 31.0], "elements": "O Si O Si O O O Si Si Si Si O O O O O O O Si O O O O O O O O Si Si O O O Si Si Si Si O O O O O Si O Si Si O O Si O O O Si Si Si O O Si O O O O O O O O O O Si Si O O Si O O O Hf Hf O O O O Hf Hf O O Hf O O O Hf Hf O Hf O O O O O O Hf Hf Hf O Hf Hf O O O O O O O O O Hf Hf Hf O O O O Hf Hf O O O Hf O O Hf O Hf Hf O Hf O O O O Hf O O O O O O O O P P O O O P O O O O P O P O O P O P O O P O O O", "tags": "0001110010001000011100110010001011000011000011100001111111001111101111101221112211222212211111211122221112111111111222212222221111212121221222221111111111111111111111111111", "positions_angstrom": [[5.39, 8.342, 6.109], [2.246, 3.444, 6.193], [2.34, 6.485, 8.177], [3.566, 8.918, 11.216], [9.041, 5.25, 10.93], [6.448, 9.131, 12.867], [1.194, 2.421, 5.475], [0.856, 8.887, 6.691], [7.68, 4.581, 10.358], [4.861, 2.137, 6.807], [2.404, 6.354, 6.548], [0.125, 1.775, 7.8], [9.707, 9.412, 10.848], [1.341, 10.381, 6.254], [5.27, 7.155, 8.424], [6.27, 3.005, 6.819], [5.158, 4.375, 8.668], [3.049, 3.912, 9.999], [2.022, 1.217, 11.38], [5.795, 6.539, 13.18], [3.773, 2.955, 5.9], [7.704, 4.504, 8.703], [8.662, 0.071, 12.952], [3.838, 5.051, 12.173], [3.962, 6.274, 6.179], [1.108, 8.76, 8.289], [2.454, 8.051, 10.414], [6.443, 4.4, 7.672], [5.823, 9.786, 6.722], [7.312, 9.922, 6.134], [7.392, 0.006, 10.687], [1.628, 7.661, 5.953], [5.466, 5.241, 12.31], [6.271, 2.66, 11.867], [0.986, 2.712, 8.78], [5.941, 8.342, 9.28], [6.418, 5.698, 6.68], [5.719, 9.681, 8.351], [3.085, 10.48, 11.262], [2.631, 9.839, 14.043], [4.353, 1.982, 8.358], [0.433, 1.247, 6.297], [5.031, 0.62, 6.249], [8.786, 10.09, 6.686], [10.065, 10.081, 12.345], [5.018, 8.69, 10.528], [3.913, 8.248, 12.643], [1.553, 7.498, 9.19], [9.752, 8.802, 6.423], [9.444, 0.815, 5.835], [1.853, 4.984, 5.858], [2.666, 4.098, 11.568], [0.086, 5.158, 10.459], [5.338, 8.073, 13.391], [0.668, 0.719, 12.12], [2.539, 2.571, 12.15], [7.177, 10.45, 12.311], [5.09, 2.588, 10.757], [0.121, 3.906, 9.427], [8.699, 10.322, 8.302], [7.556, 8.228, 9.549], [6.356, 5.394, 10.918], [5.978, 3.839, 12.946], [0.356, 6.612, 9.799], [1.586, 1.681, 9.883], [2.088, 3.343, 7.792], [1.217, 4.859, 11.606], [8.424, 9.626, 9.786], [4.386, 3.194, 9.437], [7.595, 3.082, 11.008], [6.352, 1.28, 12.671], [5.295, 6.881, 6.823], [6.217, 9.368, 20.071], [7.691, 0.564, 25.521], [7.362, 9.314, 23.707], [4.471, 5.75, 21.393], [7.151, 0.78, 20.211], [0.751, 7.373, 21.823], [10.131, 0.568, 25.47], [4.834, 9.32, 23.511], [8.834, 9.07, 19.621], [4.329, 5.364, 18.0], [1.0, 4.063, 23.996], [2.44, 4.062, 25.523], [4.881, 7.568, 25.469], [8.836, 5.814, 25.096], [8.363, 2.649, 20.307], [7.69, 4.063, 25.525], [2.113, 2.313, 23.708], [10.048, 2.262, 21.31], [7.214, 7.517, 20.221], [3.454, 0.784, 21.017], [6.953, 4.11, 19.668], [5.907, 0.592, 21.914], [2.441, 0.562, 25.522], [5.834, 2.268, 19.879], [8.724, 4.542, 18.42], [0.784, 0.673, 21.707], [7.363, 2.315, 23.709], [3.585, 5.813, 25.097], [3.586, 9.312, 25.096], [6.25, 4.065, 23.997], [5.215, 6.917, 17.082], [9.779, 5.92, 21.506], [9.894, 9.341, 21.453], [2.113, 9.314, 23.708], [3.432, 4.021, 21.47], [5.939, 7.549, 21.86], [5.708, 5.967, 19.756], [0.209, 4.094, 21.795], [0.636, 4.493, 17.82], [6.002, 4.102, 21.764], [5.822, 4.142, 18.032], [3.198, 5.946, 19.592], [4.572, 2.438, 21.464], [0.999, 0.564, 23.997], [8.836, 2.314, 25.098], [10.131, 4.069, 25.466], [10.085, 2.321, 23.512], [8.032, 5.578, 20.677], [7.691, 7.563, 25.522], [1.0, 7.564, 23.994], [8.836, 9.313, 25.097], [2.44, 7.562, 25.52], [10.084, 9.323, 23.511], [10.084, 5.822, 23.511], [4.645, 9.321, 21.334], [0.88, 9.178, 20.175], [8.733, 0.502, 21.489], [2.079, 7.539, 20.115], [2.113, 5.812, 23.708], [1.98, 0.253, 19.702], [6.25, 7.564, 23.996], [3.316, 9.148, 19.748], [6.25, 0.563, 23.996], [7.72, 7.204, 18.227], [7.363, 5.813, 23.71], [10.132, 7.569, 25.467], [3.444, 7.544, 21.651], [3.586, 2.313, 25.098], [4.835, 2.319, 23.514], [4.88, 4.068, 25.469], [4.881, 0.565, 25.468], [4.834, 5.822, 23.513], [10.424, 0.252, 18.554], [1.354, 8.1, 15.524], [0.177, 9.226, 13.678], [3.077, 1.665, 15.529], [2.087, 1.127, 16.436], [9.938, 5.392, 18.286], [2.538, 0.537, 17.785], [7.995, 7.372, 15.63], [9.81, 6.462, 17.158], [2.29, 7.608, 16.733], [2.767, 6.188, 16.571], [0.994, 0.082, 15.792], [1.092, 2.511, 19.494], [9.219, 8.96, 17.176], [8.519, 7.5, 16.973], [5.864, 9.387, 17.144], [1.501, 3.218, 18.173], [2.937, 3.63, 18.118], [5.155, 8.269, 14.972], [5.074, 8.34, 16.515], [1.568, 7.827, 18.032], [9.146, 9.988, 18.38], [1.07, 2.305, 16.963], [3.477, 8.634, 16.686], [1.378, 9.476, 14.665], [0.004, 6.092, 19.548], [7.956, 0.435, 18.319], [8.675, 7.735, 21.673]]}, "structure_after_r2SCAN": {"cell_angstrom": [10.5, 10.5, 31.0], "elements": "O Si O Si O O O Si Si Si Si O O O O O O O Si O O O O O O O O Si Si O O O Si Si Si Si O O O O O Si O Si Si O O Si O O O Si Si Si O O Si O O O O O O O O O O Si Si O O Si O O O Hf Hf O O O O Hf Hf O O Hf O O O Hf Hf O Hf O O O O O O Hf Hf Hf O Hf Hf O O O O O O O O O Hf Hf Hf O O O O Hf Hf O O O Hf O O Hf O Hf Hf O Hf O O O O Hf O O O O O O O O P P O O O P O O O O P O P O O P O P O O P O O O", "tags": "0001110010001000011100110010001011000011000011100001111111001111101111101221112211222212211111211122221112111111111222212222221111212121221222221111111111111111111111111111", "positions_angstrom": [[5.39, 8.342, 6.109], [2.246, 3.444, 6.193], [2.34, 6.485, 8.177], [3.55, 8.944, 11.183], [9.04, 5.24, 10.934], [6.369, 9.17, 12.935], [1.194, 2.421, 5.475], [0.856, 8.887, 6.691], [7.677, 4.584, 10.357], [4.861, 2.137, 6.807], [2.404, 6.354, 6.548], [0.125, 1.775, 7.8], [9.673, 9.45, 10.775], [1.341, 10.381, 6.254], [5.27, 7.155, 8.424], [6.27, 3.005, 6.819], [5.158, 4.375, 8.668], [3.04, 3.918, 9.991], [2.005, 1.239, 11.373], [5.736, 6.579, 13.184], [3.773, 2.955, 5.9], [7.704, 4.504, 8.703], [8.613, 0.11, 12.892], [3.834, 5.062, 12.157], [3.962, 6.274, 6.179], [1.108, 8.76, 8.289], [2.451, 8.064, 10.396], [6.443, 4.4, 7.672], [5.823, 9.786, 6.722], [7.312, 9.922, 6.134], [7.315, -0.026, 10.679], [1.628, 7.661, 5.953], [5.455, 5.27, 12.304], [6.248, 2.683, 11.87], [0.986, 2.712, 8.78], [5.941, 8.342, 9.28], [6.418, 5.698, 6.68], [5.719, 9.681, 8.351], [3.064, 10.5, 11.262], [2.481, 9.812, 14.101], [4.353, 1.982, 8.358], [0.433, 1.247, 6.297], [5.031, 0.62, 6.249], [8.786, 10.09, 6.686], [10.0, 10.133, 12.238], [5.016, 8.696, 10.53], [3.838, 8.283, 12.618], [1.553, 7.498, 9.19], [9.752, 8.802, 6.423], [9.444, 0.815, 5.835], [1.853, 4.984, 5.858], [2.66, 4.109, 11.559], [0.084, 5.159, 10.457], [5.237, 8.099, 13.398], [0.623, 0.763, 12.089], [2.526, 2.584, 12.15], [7.107, 10.458, 12.305], [5.068, 2.605, 10.765], [0.121, 3.906, 9.427], [8.699, 10.322, 8.302], [7.55, 8.217, 9.536], [6.368, 5.418, 10.928], [5.972, 3.87, 12.947], [0.353, 6.614, 9.8], [1.596, 1.684, 9.872], [2.088, 3.343, 7.792], [1.212, 4.866, 11.603], [8.373, 9.635, 9.759], [4.377, 3.197, 9.431], [7.576, 3.086, 11.009], [6.31, 1.3, 12.67], [5.295, 6.881, 6.823], [5.45, 9.356, 19.977], [6.885, 0.568, 25.394], [6.556, 9.318, 23.581], [3.744, 5.749, 21.252], [6.458, 0.724, 20.094], [-0.015, 7.418, 21.713], [9.325, 0.573, 25.344], [4.028, 9.324, 23.385], [8.015, 9.297, 19.53], [3.732, 5.336, 17.89], [0.194, 4.068, 23.87], [1.634, 4.067, 25.396], [4.075, 7.573, 25.343], [8.03, 5.818, 24.97], [7.683, 2.626, 20.158], [6.884, 4.068, 25.399], [1.307, 2.318, 23.582], [9.313, 2.254, 21.201], [6.459, 7.514, 20.098], [2.701, 0.794, 20.913], [6.297, 4.072, 19.556], [5.157, 0.59, 21.791], [1.635, 0.567, 25.396], [5.163, 2.237, 19.782], [8.107, 4.566, 18.317], [0.037, 0.649, 21.565], [6.557, 2.319, 23.583], [2.779, 5.817, 24.971], [2.78, 9.316, 24.97], [5.444, 4.069, 23.871], [4.762, 6.774, 16.919], [9.063, 5.925, 21.367], [9.164, 9.35, 21.307], [1.307, 9.318, 23.582], [2.714, 4.02, 21.298], [5.182, 7.535, 21.739], [5.025, 5.957, 19.619], [-0.531, 4.093, 21.69], [0.005, 4.488, 17.66], [5.265, 4.104, 21.646], [5.202, 4.091, 17.923], [2.545, 5.988, 19.449], [3.849, 2.428, 21.317], [0.193, 0.568, 23.871], [8.03, 2.319, 24.972], [9.325, 4.073, 25.34], [9.279, 2.325, 23.386], [7.322, 5.564, 20.578], [6.885, 7.568, 25.396], [0.194, 7.568, 23.868], [8.03, 9.318, 24.97], [1.634, 7.567, 25.394], [9.278, 9.327, 23.384], [9.278, 5.827, 23.385], [3.876, 9.333, 21.222], [0.104, 9.149, 19.966], [7.991, 0.531, 21.445], [1.355, 7.528, 19.986], [1.307, 5.817, 23.582], [1.234, 0.249, 19.577], [5.444, 7.568, 23.87], [2.565, 9.158, 19.661], [5.444, 0.568, 23.87], [7.205, 7.206, 18.193], [6.557, 5.817, 23.584], [9.326, 7.573, 25.341], [2.682, 7.53, 21.542], [2.78, 2.317, 24.972], [4.029, 2.324, 23.388], [4.074, 4.072, 25.343], [4.075, 0.57, 25.342], [4.028, 5.827, 23.386], [9.717, 0.373, 18.459], [1.0, 8.1, 15.4], [0.079, 9.169, 13.474], [2.65, 1.719, 15.52], [1.598, 1.155, 16.335], [9.326, 5.395, 18.16], [1.929, 0.533, 17.704], [7.416, 7.425, 15.58], [9.237, 6.498, 17.054], [1.844, 7.588, 16.642], [2.255, 6.15, 16.473], [0.598, 0.092, 15.593], [0.439, 2.529, 19.342], [8.617, 9.017, 17.134], [7.954, 7.544, 16.917], [5.452, 9.214, 17.212], [0.882, 3.221, 18.034], [2.314, 3.645, 18.024], [4.831, 8.3, 14.941], [4.671, 8.237, 16.465], [1.036, 7.831, 17.883], [8.43, 10.125, 18.251], [0.52, 2.31, 16.798], [3.08, 8.555, 16.659], [1.156, 9.468, 14.558], [-0.609, 6.081, 19.438], [7.258, 0.578, 18.12], [7.94, 7.748, 21.484]]}, "run_times": ["melt and quench of 2 cells with the learned potential PET-MAD, 64 runs (172 atoms): 2,562 to 6,478 s each on 4 vCPUs (AMD EPYC, Intel Xeon).", "r²SCAN relaxation, 127 runs (172 atoms): 106 to 929 s each on 16 vCPUs (AMD EPYC, Intel Xeon).", "HSE06 single point, 4 runs (172 atoms): 365 to 768 s each on 16 vCPUs (AMD EPYC, Intel Xeon)."]}